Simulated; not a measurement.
{"formula": "SrAg2MnV2O8", "space_group": "C2/c", "property": "orbital make-up of the electronic states", "method": {"name": "r²SCAN+U (U = 1.7 eV on Mn and 1 eV on V), with Löwdin's projections of the states", "program": "our DFT code", "known_error": "In our tests on eleven compounds of Cr to Ni, VASP's U, which acts on other orbitals than our DFT code's, gave the d states 1 to 9 points more of the valence edge, in one made the lowest empty state another band's, and moved the d states' centre up by up to 0.4 eV and the anion's p down by up to 0.6 in the five where those were compared, while another choice of orbitals often changes a share by 10 to 60% of itself."}, "notes": ["Our DFT code projects the states on free atoms' orbitals, made orthogonal by Löwdin's method, and our own script averages over energy, so counts and shares are approximate.", "A shell's centre is the mean energy of the middle 80% of its filled states, over all its element's atoms, and its marks are the means around their 10% and 90% points. Its count includes its share of the bonds, so a formally empty shell has one too.", "What a shell has below the lowest energy that is counted, as in the 2s bands of N, O and F, is left out, so its count can be short.", "Energies are from the valence-band top, and states are counted down to −12 eV. A shell may have gaps between its marks, so its centre is a mean and needn't be a level. Weight in a distant band can pull a mark far out, and the centre too.", "The U lowers the filled states of the shell that it acts on and raises the empty ones, so these figures depend on its size.", "The shares of the highest filled and the lowest empty state are means over any states that are degenerate with them. Those within 0.3 eV can differ, since a flatter band nearby can outweigh that state.", "The rest of the states lies in shells that aren't named, such as most elements' outer s, or in no orbital, as between the atoms. At the lowest empty state it is so large that the named shells are a poor description. Most metals' empty p shells aren't projected on, so their neighbours' counts and shares take in part of that weight.", "The empty d shell of Sr is projected on for the shares, and not for the counts.", "The d shell of Sr is wide enough to take in part of the neighbours' states, so its weight in the filled states can be too high.", "The remaining notes are on the crystal's structure and ground state.", "In our tests on oxides, the gap in r²SCAN with a U missed measured ones by 0.5 eV on average, and was about as often too wide as too narrow.", "r²SCAN+U can choose the wrong magnetic order, or give one to a crystal that really has none."], "caution": "The crystal's structure or ground state is in some doubt; see the notes after the results.", "values": {"filled_shells": {"Ag 4d": {"electrons_per_atom": 9.9, "centre_eV": -2.36, "lower_mark_eV": -4.2, "upper_mark_eV": -1.1}, "Mn 3d": {"electrons_per_atom": 5.1, "centre_eV": -2.52, "lower_mark_eV": -5.3, "upper_mark_eV": -0.4}, "V 3d": {"electrons_per_atom": 3.0, "centre_eV": -4.62, "lower_mark_eV": -5.6, "upper_mark_eV": -2.2}, "O 2p": {"electrons_per_atom": 4.9, "centre_eV": -3.76, "lower_mark_eV": -5.4, "upper_mark_eV": -1.6}}, "shares_within_0.3_eV_of_the_valence_band_top_percent": {"Mn 3d": 48, "O 2p": 36, "V 3d": 7, "Ag 4d": 4, "the rest": 5}, "shares_within_0.3_eV_of_the_conduction_band_bottom_percent": {"V 3d": 59, "O 2p": 15, "Sr 4d": 2, "Mn 3d": 1, "the rest": 22}, "shares_of_the_highest_filled_state_percent": {"Mn 3d": 47, "O 2p": 40, "Ag 4d": 6, "V 3d": 2, "the rest": 5}, "shares_of_the_lowest_empty_state_percent": {"V 3d": 32, "O 2p": 9, "Mn 3d": 3, "Ag 4d": 1, "the rest": 55}, "other_spins_edge_below_the_valence_band_top_eV": 0.64, "other_spins_edge_above_the_conduction_band_bottom_eV": 0.05, "top_and_bottom_have_opposite_spins": true}, "structure": {"cell": {"a": 9.764, "b": 5.605, "c": 13.789, "beta": 90.55}, "sites": [["Ag", "8f", 0.1623, 0.4484, 0.0959], ["Sr", "4e", 0, 0.9169, 0.25], ["Mn", "4a", 0, 0, 0], ["V", "8f", 0.1735, 0.4607, 0.3696], ["O", "8f", 0.0724, 0.2088, 0.3812], ["O", "8f", 0.112, 0.308, 0.9401], ["O", "8f", 0.1589, 0.097, 0.5977], ["O", "8f", 0.1677, 0.4408, 0.7536]], "relaxed_in": "r²SCAN+U (U = 1.7 eV on Mn and 1 eV on V)", "starting_structure": "a measured one from the Crystallography Open Database"}, "ground_state": {"method": "r²SCAN+U", "program": "our DFT code", "energy_above_hull_meV_per_atom": 23, "magnetic_order": "ferromagnetic", "kind_of_order_is_decided_in_this_method": false}, "notes_on_the_results": {"notes": ["The remaining notes are on the crystal's structure and ground state.", "The magnetic order is undecided, since the lowest states are too close to rank with confidence."]}, "run_times": {"this_property": ["Our DFT code, r²SCAN+U single point with density of states, 2 runs (28 atoms, 75 k-points, 576-point k-mesh for the density of states, spin-polarised): 2.7 to 3.7 min each on 16 vCPUs.", "Of these, the runs added for the analysis of the shells (methods run: r²SCAN+U) used 43 vCPU-minutes.", "Of these, the runs added for the analysis of the band edges (methods run: r²SCAN+U) used 59 vCPU-minutes.", "A calculation may also rest on runs that weren't added for it."]}}